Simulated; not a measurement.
{"formula": "TlSbP2Se6", "space_group": "P2_1", "property": "point defect", "of": {"defect": "As on Se's site", "site": ["Se", "2a", 0.1533, 0.4147, 0.5238]}, "method": {"name": "HSE06 supercell at one k-point, with the atoms held where r²SCAN+rVV10 left them after a search in PBEsol, and corrected for its size", "program": "VASP 6.6.1, with our DFT code for the band gap and the permittivities, and pydefect 0.10.1 for the correction"}, "notes": ["Only the nearest neighbours are listed, so longer bonds may be left out.", "The remaining notes are on the crystal's structure and ground state.", "The gap in r²SCAN+rVV10 is typically 20 to 30% too narrow, by our tests."], "caution": "Some of these results are doubtful; see the notes after them.", "values": {"host_band_gap_eV": 2.07, "stable_charges": null, "transition_levels": [{"charges": "+1/-1", "above_valence_band_eV": null, "below_conduction_band_eV": null}, {"charges": "-1/-3", "above_valence_band_eV": null, "below_conduction_band_eV": null}]}, "structure": {"cell": {"a": 6.867, "b": 7.917, "c": 9.946, "beta": 90.57}, "sites": [["Tl", "2a", 0.1873, 0, 0.0028], ["Sb", "2a", 0.3176, 0.7172, 0.4847], ["P", "2a", 0.1943, 0.2945, 0.3213], ["P", "2a", 0.3017, 0.5068, 0.1902], ["Se", "2a", 0.0768, 0.7011, 0.7634], ["Se", "2a", 0.086, 0.7041, 0.2254], ["Se", "2a", 0.1533, 0.4147, 0.5238], ["Se", "2a", 0.3394, 0.4115, 0.9924], ["Se", "2a", 0.4214, 0.0967, 0.3208], ["Se", "2a", 0.4315, 0.0873, 0.6967]], "relaxed_in": "r²SCAN+rVV10", "starting_structure": "a calculated one from the Materials Project"}, "ground_state": {"method": "r²SCAN+rVV10", "program": "our DFT code", "energy_above_hull_meV_per_atom": 0, "magnetic_order": "none"}, "notes_on_the_results": {"notes": ["Charges from +1 to −3 were calculated, in a supercell of 60 atoms whose images lie 10.5 Å apart. There, at one mean-value k-point, away from Γ, VASP relaxed 19 defect structures with PBEsol, and then, with r²SCAN+rVV10, the best at each charge that the defect held. A relaxation stops, often at its first step in the second functional, once it is predicted to gain under 4 meV more in the first or 8 meV in the second, and that gain is counted. One that runs out of steps may have up to 50 meV left. The size correction (after Kumagai and Oba) uses a static permittivity of 14 to 27 by axis. Of three sites it is on the one that is lowest at a charge of −1, by 0.51 and 0.92 eV in PBEsol. Its other charges were started only there, and on another site its levels may differ. Of the six sites that Se has, only three were calculated.", "VASP then ran HSE06 on four of the defect's structures and on the perfect cell, with the atoms held. Those are the states that were stable in r²SCAN or might become so, and the hybrid hasn't tested any other charge. The valence-band top is the perfect cell's highest level, moved by r²SCAN's step from its k-point to the true top, and the gap of 2.1 eV is HSE06's by our DFT code. These values leave out spin–orbit coupling, which narrows the ground state's gap by 0.08 eV.", "The study in r²SCAN has these doubts. At a charge of −3, but for the move of the conduction-band bottom to HSE06's, electrons are bound hardly more deeply than in the perfect crystal, if at all, and may lie on the host. So that charge isn't counted. Whether a charge more positive than 0 is stable isn't known, since that turns on an energy that this method can't give. Whether a charge more negative than −1 is stable isn't known, since that turns on an energy that this method can't give. The hybrid ran only on its structures, so a level beside a charge of −3 isn't settled here either.", "As the Fermi level rises through the gap, the defect's charge seems to go from +1 to −1, then −3. (+1/−1) isn't settled: at a charge of 0, its hole might trap itself in so polar a crystal, and no distortion that would trap it was calculated. Whatever that state's energy, the charges +1 and −1 cross 0.28 eV above the valence-band top and 1.79 eV below the conduction-band bottom, so the acceptor level is at least that deep. The charge of +1 may not be stable at all, since the state at a charge of 0 may lie lower. (−1/−3) isn't settled, and came out 1.93 eV above the valence-band top and 0.15 eV below the conduction-band bottom. It takes more than one electron at once (negative U), and there the charge −2 lies 0.15 eV higher.", "Counting from the valence-band top, the study from r²SCAN+rVV10's energies, in the same gap, has (+1/−1) unsettled at 0.22 eV; (−1/−3) at 1.79 eV. Not all of that study's levels are settled.", "At a charge of −1, it has 1 P at 2.29 Å and 1 Sb at 2.70 Å, where Se had 1 P at 2.25 Å and 1 Sb at 2.68 Å, and lies 0.4 Å off the site, and one Sb atom has moved 0.7 Å towards the defect's site. At a charge of −3, it has 1 P at 2.33 Å and 1 Sb at 2.72 Å, where Se had 1 P at 2.25 Å and 1 Sb at 2.68 Å, and lies 0.4 Å off the site, and one Sb atom has moved 1.0 Å towards the defect's site. At a charge of +1, it has 1 P at 2.38 Å, 1 Se at 2.71 Å and 1 Sb at 2.73 Å, where Se had 1 P at 2.25 Å and 1 Sb at 2.68 Å, and lies 0.4 Å off the site.", "That near the conduction-band bottom, and at so high a charge, (−1/−3) may not lie in the gap at all, given the error of the correction for the cell's size. Not every starting structure settled in the search for a distortion that traps a hole at a charge of −3, so a lower state at a charge of −2 may have been missed."], "on_the_method": {"known_error": "Only two deep acceptors' levels were checked, which were 0.06 and 0.13 eV deeper than measured."}}, "run_times": {"this_property": ["Our DFT code, r²SCAN single point (20 atoms, 24 k-points): 30 s on 4 vCPUs (AMD EPYC).", "Our DFT code, r²SCAN single point (20 atoms, 72 k-points): 20 s on 16 vCPUs (AMD EPYC).", "Our DFT code, r²SCAN single point with band energies, 3 runs (20 atoms, 24 k-points): from 17 s (bands at 20 k-points) to 26 s (bands at 54 k-points) on 16 vCPUs (AMD EPYC), summing to 62 s.", "Our DFT code, r²SCAN single point with band energies (20 atoms, 36 k-points, bands at 4 k-points): 58 s on 4 vCPUs (Intel Xeon).", "Our DFT code, HSE06 single point with band energies (20 atoms, 24 k-points, bands at 4 k-points): 6.2 min on 32 vCPUs (Intel Xeon).", "Our DFT code, r²SCAN DFPT Γ-point phonons, permittivity and Born charges with their ground state (20 atoms, 36 k-points, further k-points of its own for the field's response): 3.2 min on 16 vCPUs (Intel Xeon).", "pydefect, finite-size charge corrections, 24 runs: 1 to 3 s each on 4 vCPUs, summing to 49 s.", "Its runs, timed or not, include those on the perfect crystal, and the semilocal search for the defect's structures."]}}